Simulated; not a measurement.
{"formula": "SrAu3Sb2", "space_group": "P-1", "property": "Mössbauer parameters", "of": {"nucleus": "197Au"}, "method": {"name": "r²SCAN+rVV10", "program": "dft", "known_error": "Those of linear gold(I) were 11 to 38% too small, and those of square-planar gold(III) up to 1.9 mm/s off, most of all where the measured one is near zero."}, "notes": ["Spin–orbit coupling is left out, which can move the gradients at and beside Au and Sb. In our tests it moved some heavy elements' by next to nothing, and Bi's in Bi₂Se₃ by over half.", "Where the asymmetry is near 1, the signs and Vzz's axis say little."], "caution": "The crystal's structure or ground state is in some doubt; see the notes after the results.", "structure": {"cell": {"a": 4.884, "b": 7.717, "c": 8.737, "alpha": 112.84, "beta": 104.41, "gamma": 93.79}, "sites": [["Sr", "2i", 0.1407, 0.1031, 0.3068], ["Au", "2i", 0.177, 0.3908, 0.0753], ["Au", "2i", 0.324, 0.5817, 0.6303], ["Au", "2i", 0.3353, 0.2659, 0.7551], ["Sb", "2i", 0.205, 0.6971, 0.3754], ["Sb", "2i", 0.3728, 0.809, 0.9759]], "relaxed_in": "r²SCAN+rVV10", "starting_structure": "a calculated one from the Alexandria database"}, "values": {"sites": {"Au1": {"isomer_shift_mm_per_s": null, "quadrupole_splitting_mm_per_s": 1.35, "Vzz_1e21_V_per_m2": 11.2, "asymmetry": 0.92, "Vzz_axis": "at 85° to its shortest bond (to Sb)"}, "Au2": {"isomer_shift_mm_per_s": null, "quadrupole_splitting_mm_per_s": -2.2, "Vzz_1e21_V_per_m2": -19.2, "asymmetry": 0.72, "Vzz_axis": "at 24° to its shortest bond (to Sb)"}, "Au3": {"isomer_shift_mm_per_s": null, "quadrupole_splitting_mm_per_s": 2.38, "Vzz_1e21_V_per_m2": 21.6, "asymmetry": 0.49, "Vzz_axis": "at 89° to its shortest bond (to Sb)"}}}, "ground_state": {"method": "r²SCAN+rVV10", "program": "dft", "energy_above_hull_meV_per_atom": 58, "magnetic_order": "none"}, "notes_on_the_results": {"notes": ["The parameters are for atoms at rest. Velocities are for the γ ray of 77.3 keV. The splitting has the sign of eQVzz, for the ground level's tabulated quadrupole moment Q of +547 mb (Stone, IAEA, INDC(NDS)-0833, 2021). A site's number counts its element's sites in the structure's order.", "At Au1 the isomer shift comes out as +1.24 mm/s.", "At Au2 the isomer shift comes out as +1.90 mm/s.", "At Au3 the isomer shift comes out as +2.15 mm/s.", "By Löwdin's projections in the DFT code, Au1's d orbitals hold 9.72 electrons, and dxy + dx²−y² − (dxz + dyz)/2 − dz² is −0.05, with z along the axis of Vzz; Au2's d orbitals hold 9.71 electrons, and dxy + dx²−y² − (dxz + dyz)/2 − dz² is +0.06, with z along the axis of Vzz; Au3's d orbitals hold 9.69 electrons, and dxy + dx²−y² − (dxz + dyz)/2 − dz² is −0.07, with z along the axis of Vzz. These counts move charge from anions to cations, so they compare only between sites with like neighbours, and to about 0.03 electron. A positive imbalance makes Vzz more positive, but uneven p orbitals, which aren't counted, often outweigh it.", "The isomer shift is against a source in Pt, from the density at the nucleus by a straight line that is fitted to the measured shifts of 12 sites. It misses those by nearly a fifth of their range, so the shift isn't given as a value.", "The remaining notes are on the crystal's structure and ground state.", "The crystal's relaxation moved far from the starting structure."]}, "run_times": {"this_property": ["r²SCAN+rVV10 single point with electric field gradients (12 atoms, 728 k-points): 3.4 min on 16 vCPUs (Intel Xeon).", "r²SCAN+rVV10 single point with electric field gradients on a coarser k-mesh as a check (12 atoms, 360 k-points): 75 s on 16 vCPUs (Intel Xeon).", "r²SCAN+rVV10 single point (12 atoms, 360 k-points): 46 s on 16 vCPUs (AMD EPYC).", "Together these used 87 vCPU-minutes."]}}